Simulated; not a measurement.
{"formula": "In2(CN2)3", "space_group": "R-3c", "property": "Seebeck coefficient against doping and temperature", "of": {"carriers": "holes"}, "method": {"name": "Boltzmann equation at a constant relaxation time, on HSE06's bands with spin–orbit coupling, as our own script fitted them to its levels and r²SCAN's", "program": "The DFT code and BoltzTraP2 26.3.1", "known_error": "In our only tests with gaps over 1 eV in r²SCAN, on three oxides and TiCoSb, whose gaps reach 2.2 eV, it fell short of all 14 measured coefficients, typically by a third. Our checks add no k-points between the lines that a note describes, so a value can occasionally be off by several times what they show, above all where many bands cross near an edge, as in a supercell."}, "notes": ["Each mass is that of one parabolic band with as many holes and the same conductivity or Seebeck coefficient.", "The values without an axis are for grains of all orientations side by side.", "While one sign of carrier conducts, the coefficient depends on how the relaxation time changes with energy, and not on its length. The second set of values has scattering in proportion to the density of states, which in doped crystals missed measurements by more, nearly always falling short, and sometimes had the wrong sign.", "Doping only moves the Fermi level in the static crystal's bands, which is crude at 10²¹ per cm³. Phonon drag and polarons are left out, and whether the crystal can be so doped or so heated isn't calculated.", "The remaining notes are on the crystal's structure and ground state.", "The gap in r²SCAN is typically 20 to 30% too narrow, by our tests."], "caution": "Some of these results are doubtful; see the notes after them.", "values": {"net_doping_per_cm3": [1e+18, 1e+19, 1e+20, 1e+21], "seebeck_coefficient_microvolt_per_K": {"300 K": [716, 518, 320, 132], "600 K": [782, 584, 385, 189], "900 K": [816, 618, 419, 221]}, "seebeck_coefficient_with_scattering_by_density_of_states_microvolt_per_K": {"300 K": [690, 492, 294, 102], "600 K": [752, 554, 356, 161], "900 K": [793, 594, 396, 201]}, "seebeck_coefficient_by_axis_microvolt_per_K": {"a": {"300 K": [721, 522, 325, 137], "600 K": [790, 591, 393, 198], "900 K": [824, 626, 428, 230]}, "c": {"300 K": [710, 512, 314, 125], "600 K": [770, 572, 374, 176], "900 K": [802, 604, 405, 207]}}, "conductivity_over_relaxation_time_1e18_per_ohm_m_s": {"300 K": [0.011, 0.11, 1.1, 11], "600 K": [0.0096, 0.096, 0.95, 9.1], "900 K": [0.0083, 0.083, 0.82, 7.9]}, "conductivity_over_relaxation_time_by_axis_1e18_per_ohm_m_s": {"a": {"300 K": [0.0091, 0.091, 0.92, 9.3], "600 K": [0.0086, 0.086, 0.86, 8.4], "900 K": [0.0077, 0.077, 0.77, 7.5]}, "c": {"300 K": [0.014, 0.14, 1.4, 13], "600 K": [0.011, 0.11, 1.1, 11], "900 K": [0.0093, 0.093, 0.93, 8.6]}}, "fermi_level_below_the_valence_band_top_eV": {"300 K": [-0.16, -0.1, -0.04, 0.05], "600 K": [-0.36, -0.24, -0.12, 0.01], "900 K": [-0.59, -0.41, -0.23, -0.03]}, "conductivity_mass_in_electron_masses": {"300 K": [2.6, 2.6, 2.6, 2.7], "600 K": [2.9, 2.9, 3.0, 3.1], "900 K": [3.4, 3.4, 3.4, 3.6]}, "seebeck_mass_in_electron_masses": {"300 K": [5.6, 5.6, 5.6, 5.1], "600 K": [4.7, 4.7, 4.6, 4.4], "900 K": [4.0, 4.0, 4.0, 3.8]}, "highest_power_factor_over_relaxation_time_1e10_W_per_m_K2_s": {"300 K": 19, "600 K": 33, "900 K": 38}, "doping_at_that_power_factor_per_cm3": {"300 K": 7e+20, "600 K": 1e+21, "900 K": 1e+21}, "seebeck_coefficient_at_that_power_factor_microvolt_per_K": {"300 K": 155, "600 K": 189, "900 K": 221}, "gap_of_these_bands_eV": 3.36}, "structure": {"cell": {"a": 6.094, "c": 28.914}, "sites": [["In", "12c", 0, 0, 0.1638], ["C", "18e", 0.303, 0, 0.25], ["N", "36f", 0.0047, 0.3987, 0.9574]], "relaxed_in": "r²SCAN", "starting_structure": "a calculated one from the Alexandria database"}, "ground_state": {"method": "r²SCAN", "program": "dft", "energy_above_hull_meV_per_atom": 0, "magnetic_order": "none"}, "notes_on_the_results": {"notes": ["The bands are r²SCAN's, corrected by a fit to HSE06's own levels at 34 k-points. Near the edges the fit misses a point that is left out of it by about 1 meV, on average.", "The bands have a gap of 3.36 eV, against a gap of 2.63 eV in r²SCAN with spin–orbit coupling.", "Within 0.3 eV of their top, the valence bands have maxima at Γ (one valley, shared by 2 bands) and at the zone-boundary point k = (0, 0, 1.5) (one valley, shared by 2 bands, 0.17 eV lower). Here k is in the reciprocal axes of the conventional cell. Valleys with a barrier of under 15 meV between them count as one. Where two bands cross, the interpolation can make the crossing look like a valley.", "The sums count the calculated bands' states within 1.2 eV of the band edges, with BoltzTraP2's limit on the Fermi function's argument (fd._FD_XMAX) set to 60. For the second set, our script finds the mean squared velocity at each energy in bins of 0.005 meV, on up to eight randomly shifted k-meshes.", "BoltzTraP2 interpolated the bands from 408 k-points that symmetry leaves distinct, and misses further points near the edges by about 1 meV. The crystal's lattice planes lie up to 9.6 Å apart, so each k-point near a band edge was put on a line of 16 across the zone, at right angles to those planes. As a check, the sums were repeated with lines of half as many, and with a Fourier series that is smoother from one line to the next, each time with other random shifts. That changes the given tables of Seebeck coefficients and conductivities by 2% or less, with a coefficient's size taken as at least 86 μV/K and at most 500.", "The highest power factor is sought among the dopings of 10¹⁷ to 10²¹ per cm³ that give the coefficient the carriers' own sign, and leave the Fermi level within 0.5 eV of the gap. At 600 and 900 K it is still rising at one of those limits."]}, "run_times": {"this_property": ["r²SCAN+SOC single point with band energies, 6 runs (22 atoms, 32 k-points): from 8 s (bands at 4 k-points) to 44 s (bands at 81 k-points) on 16 vCPUs (AMD EPYC), summing to 1.8 min.", "Gaussian-process model of a hybrid's correction to the bands, 3 runs: 1 to 2 s each on 4 vCPUs (Intel Xeon), summing to 4 s.", "HSE06+SOC single point with band energies, 2 runs (22 atoms, 16 k-points, light settings): 3.7 min (bands at 12 k-points) and 4.3 min (bands at 18 k-points) on 16 vCPUs.", "r²SCAN+SOC single point with band energies, 3 runs (22 atoms, 32 k-points): from 82 s (bands at 95 k-points) to 1.8 min (bands at 94 k-points) on 16 vCPUs (Intel Xeon), summing to 4.8 min.", "BoltzTraP2, band interpolation and Boltzmann transport, 3 runs (22 atoms, 9 bands): from 20 s to 22 s (both of those: 408 irreducible k-points) on 4 vCPUs (AMD EPYC), summing to 64 s.", "BoltzTraP2, band interpolation and search for valleys (22 atoms, 9 bands, 131 irreducible k-points): 4 s on 4 vCPUs (AMD EPYC).", "Together these used 4.0 vCPU-hours."]}}